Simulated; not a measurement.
{"formula": "InSbTe3", "space_group": "R3m", "property": "lattice thermal conductivity", "of": {"temperature_K": 300}, "method": {"name": "the phonons' Boltzmann equation with three-phonon, four-phonon and isotope scattering, and wave-like tunnelling between branches, on forces from r²SCAN+rVV10", "program": "The DFT code, phono3py 4.13 and FourPhonon 1.3, with our own scripts for the force constants", "known_error": "In our test of r²SCAN+rVV10 near 300 K on 14 crystals of layers or chains, and none of molecules, it was typically a factor of 1.4 from the measured value, and mostly too high."}, "notes": ["The crystal is taken as perfectly ordered, and any mixing of its elements on one kind of site, as in a solid solution, would usually lower the conductivity, and greatly if their masses differ widely.", "The conductivity is a mean over directions, for the perfect lattice as it is at 0 K, whether or not that survives to this temperature.", "The force constants were fitted to the forces in 166 randomly displaced supercells, with Born charges found by perturbation theory with r²SCAN.", "The strongest bonds set the cubic forces' share, which says little of a loosely held atom.", "The carriers' medians are weighted by the heat that each mode carries, and that of the free path needn't be the product of the other two. These medians follow whichever modes still carry the heat, so more scattering can raise them.", "Branches are counted from the lowest at each wavevector.", "The phonons' mesh has 2,601 wavevectors, and a listed mode's share of the heat is that of all its equivalent wavevectors together. The modes nearest Γ also stand for the longer waves that the mesh misses, so their shares, and those of the lowest frequencies, depend on the mesh.", "Tunnelling between branches is in the conductivity, and is left out of the shares of the heat and of the medians.", "The grains' walls are taken to scatter every phonon.", "An element's sites are numbered in the order in which the structure lists them.", "Wavevectors q are in the reciprocal axes of the conventional cell.", "The values leave out spin–orbit coupling.", "The remaining notes are on the crystal's structure and ground state.", "Without spin–orbit coupling, a narrow gap in r²SCAN+rVV10 of a compound of Sb, Te, Hg or Tl can be too wide as well as too narrow.", "With spin–orbit coupling a gap in r²SCAN+rVV10 is usually too narrow, so it needn't be nearer the real one than the gap without."], "caution": "Some of these results are doubtful; see the notes after them.", "structure": {"cell": {"a": 4.277, "c": 30.417}, "sites": [["In", "3a", 0, 0, 0], ["Sb", "3a", 0, 0, 0.205], ["Te", "3a", 0, 0, 0.3826], ["Te", "3a", 0, 0, 0.604], ["Te", "3a", 0, 0, 0.8165]], "relaxed_in": "r²SCAN+rVV10", "starting_structure": "a calculated one, made by putting other elements into a structure from the Materials Project or the Crystallography Open Database and relaxing it with the learned potential PET-OMat"}, "values": {"conductivity_W_per_m_K": 0.75, "conductivity_by_axis_W_per_m_K": {"a": 0.98, "b": 0.98, "c": null}, "isotopically_pure_conductivity_W_per_m_K": 0.75, "conductivity_in_100_nm_grains_W_per_m_K": 0.64, "frequency_below_which_heat_is_carried_in_100_nm_grains_cm-1": {"50%": 33, "90%": 85}, "percent_of_heat_by_the_lowest_three_branches_in_100_nm_grains": 71, "lattice_thermal_diffusivity_mm2_per_s": 0.59, "isochoric_heat_capacity_MJ_per_m3_K": 1.27, "heat_carriers": {"median_free_path_nm": 10, "median_speed_km_per_s": 1.4, "median_lifetime_ps": 6.3, "percent_of_heat_capacity_that_carries_half_the_heat": 1.5}, "frequency_below_which_heat_is_carried_cm-1": {"50%": 29, "90%": 77}, "percent_of_heat_by_frequency_cm-1": {"0 to 20": 32, "20 to 40": 35, "40 to 60": 16, "60 to 80": 7, "80 to 100": 3, "100 to 120": 2, "over 120": 5}, "percent_of_heat_by_branch": {"1": 20, "2": 25, "3": 31, "4": 5, "5": 6, "6": 2, "7 to 15": 11}, "modes_that_carry_the_most_heat": [{"branch": 3, "at": "q = (1/17, 0, 1/3)", "equivalent_wavevectors": 6, "frequency_cm-1": 18, "speed_km_per_s": 2.9, "lifetime_ps": 33, "percent_of_heat": 4.5}, {"branch": 3, "at": "q = (0, 0, 1/3)", "equivalent_wavevectors": 2, "frequency_cm-1": 8, "speed_km_per_s": 2.2, "lifetime_ps": 160, "percent_of_heat": 3.6}, {"branch": 3, "at": "q = (1/17, 0, 0)", "equivalent_wavevectors": 6, "frequency_cm-1": 17, "speed_km_per_s": 3.2, "lifetime_ps": 17, "percent_of_heat": 3.4}, {"branch": 2, "at": "q = (0, 1/17, 1/3)", "equivalent_wavevectors": 6, "frequency_cm-1": 10, "speed_km_per_s": 1.6, "lifetime_ps": 62, "percent_of_heat": 2.6}, {"branch": 1, "at": "q = (0, 1/17, 1/3)", "equivalent_wavevectors": 6, "frequency_cm-1": 8, "speed_km_per_s": 1.2, "lifetime_ps": 84, "percent_of_heat": 1.8}, {"branch": 3, "at": "q = (1/17, 1/17, 1/3)", "equivalent_wavevectors": 12, "frequency_cm-1": 29, "speed_km_per_s": 2.8, "lifetime_ps": 7.5, "percent_of_heat": 1.4}, {"branch": 1, "at": "q = (1/17, 0, 0)", "equivalent_wavevectors": 6, "frequency_cm-1": 7, "speed_km_per_s": 1.5, "lifetime_ps": 30, "percent_of_heat": 1.3}, {"branch": 3, "at": "q = (0, 1/17, 1/3)", "equivalent_wavevectors": 6, "frequency_cm-1": 19, "speed_km_per_s": 3.1, "lifetime_ps": 8.6, "percent_of_heat": 1.3}], "heat_capacity_weighted_anharmonic_linewidth_percent_of_frequency": 5.7, "cubic_forces_at_classical_thermal_displacements_percent_of_harmonic": 22, "four_phonon_percent_of_heat_carrying_phonons_scattering": 12, "tunnelling_percent_of_conductivity": 19}, "ground_state": {"method": "r²SCAN+rVV10", "program": "dft", "energy_above_hull_meV_per_atom": 15, "magnetic_order": "none"}, "notes_on_the_results": {"notes": ["The lowest value by direction isn't settled, since much of it is tunnelling between modes, which this method overestimates across weakly bound layers or chains. So only the highest counts as a value.", "The conductivity would be 12% higher without four-phonon scattering, and 2% lower in the relaxation-time approximation.", "Our own correction for the longest sound waves, which phono3py's mesh samples poorly, gives 7% of the conductivity.", "Tunnelling isn't calculated again for the mean values without four-phonon scattering, with one isotope of each element and in grains, but is held at 0.14 W/(m K).", "By the fitted force constants, the lowest optical mode at Γ is 37 cm⁻¹, moving the atoms mostly perpendicular to c, with 58% of its kinetic energy on Te (31% on Te1 and 23% on Te3), 28% on In and 14% on Sb; and the lowest mode of the waves that double the cell, at q = (0, 0, 3/2), is 16 cm⁻¹, moving the atoms mostly perpendicular to c, with 53% of its kinetic energy on Te (24% on Te1 and 15% on Te2), 25% on In and 22% on Sb. Under 40 cm⁻¹ the fit can be off by tens of cm⁻¹, and can hide a weak instability.", "At 300 K its phonons are strongly damped. Heat then also shifts their frequencies, which is left out, and can change the value by a third or more.", "A separate calculation of its harmonic spectrum, by frozen waves, found no imaginary mode at its own wavevectors."]}, "run_times": {"this_property": ["Drawing of randomly displaced supercells: 1 s on 4 vCPUs (AMD EPYC).", "r²SCAN+rVV10 single point, 170 runs: from 12 s (20 atoms, 3×3×3 k-mesh) to 50 s (20 atoms, 36 k-points) on 16 vCPUs, summing to 68 min.", "r²SCAN DFPT permittivity and Born charges with their ground state (5 atoms, 338 k-points, 968-point k-mesh for the density and further k-points of its own for the field's response): 3.9 min on 4 vCPUs (Intel Xeon 6975P-C).", "phono3py and FourPhonon, phonon Boltzmann transport with three-phonon scattering and randomly sampled four-phonon processes, after a fit of force constants to given forces (5 atoms, 2,601 three-phonon q-points): 3.7 min on 16 vCPUs (AMD EPYC).", "Together these used 19 vCPU-hours."]}}